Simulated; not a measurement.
{"property": "migration barrier of a dopant or an impurity", "host": "Ti", "host_structure": "hcp", "guest": "C", "defect": "interstitial C", "definition": "The highest point of the lowest path that was found on which the guest can travel without end in at least one direction, counted from the defect's lowest form (a form is a relaxed local minimum). As for diffusion in equilibrium, the path needn't pass through that form, though a guest that starts there has to get out of it first. The guest may take a host atom's site while that atom stays beside it (within 3.3 Å for the lowest form, unless the path has a lower one, and about 4.7 Å on the way). It leaves out the energy to form the defect, and any trapping at others.", "method": "Plane-wave PAW DFT in our DFT code, on the host's r²SCAN lattice, with the supercell fixed and all atoms free. Forms were relaxed from many starts and joined by climbing-image elastic bands, in r²SCAN at 420 eV, in 96 sites with 2×2×2 k-points. In all it took 17 relaxations and 18 bands in r²SCAN. r²SCAN's barrier is from single points on the deciding structures, at 520 eV with 4×4×3 k-points. It has no spin polarisation. There is no zero-point, thermal, spin–orbit or added dispersion term.", "known_errors": "r²SCAN missed 13 measured barriers of H, C, N and O in elemental metals by 0.18 eV on average (at worst 0.60 too high). No compound was checked. The search can miss a lower form or path. A second one, with other random starts and twice the effort, moved 3 of 97 barriers by over 0.1 eV. VASP, on the same structures, came within 0.02 eV of 18 r²SCAN barriers of closed-shell defects in hosts with a gap, on average, and 0.11 at worst.", "migration_barrier_eV": {"r2SCAN": 1.98}, "r2SCAN_barrier_is_for_travel": "within the (0 0 1) plane", "directions": {"about": "These are r²SCAN's as relaxed, and those by extent count from form A. Directions and planes are in the conventional cell, and stand for their equivalents, which together may span more dimensions than one path does. All but the lowest had a lighter search, and so are upper bounds.", "r2SCAN_barriers_by_extent_of_travel_eV": {"within the (0 0 1) plane": 1.89, "in all three dimensions": 2.06}}, "path": {"about": "Structures and energies here are r²SCAN's as relaxed, before the final single points, and energies count from form A. A letter stands for all of a form's copies by symmetry, and a hop may be taken either way. Up to five of the lowest forms are listed, with those on the path. Other atoms than those named may lie well off their sites.", "forms": {"A": {"r2SCAN_energy_eV": 0.0, "is": "C between the sites. Nearest to the guest are 6 Ti at 2.08 Å."}, "B": {"r2SCAN_energy_eV": 1.75, "is": "C between the sites. Nearest to the guest are 6 Ti at 1.98 to 2.26 Å."}, "C": {"r2SCAN_energy_eV": 1.85, "is": "C between the sites. Nearest to the guest are 6 Ti at 2.00 to 2.19 Å."}, "D": {"r2SCAN_energy_eV": 2.13, "is": "C between the sites. Nearest to the guest are 3 Ti at 1.93 to 1.94 Å and 2 Ti at 2.16 Å."}}, "hops": [{"hop": 1, "between": ["A", "C"], "largest_moves": "C by 1.5 Å", "r2SCAN_energies_along_it_eV": [0.0, 0.21, 0.98, 1.66, 1.89, 1.87], "is_the_highest": true}], "a_sequence_of_hops_that_repeats": [1, 1], "at_the_highest_saddle": "Nearest to the guest are 6 Ti at 2.01 to 2.30 Å."}, "r2SCAN_as_relaxed_by_sites_in_the_supercell_eV": {"96": 1.89}, "structures": {"about": "The cells are the host's r²SCAN ones. The atoms are those within 4.5 Å of the guest, in Å from it, as r²SCAN relaxed them. The saddle needn't lie beside the lowest form.", "space_group": "P6_3/mmc (194)", "conventional_cell_ang": [[2.935, 0.0, 0.0], [-1.468, 2.542, 0.0], [0.0, 0.0, 4.639]], "supercell_ang": [[11.742, 0.0, 0.0], [-5.871, 10.168, 0.0], [0.0, 0.0, 13.918]], "lowest_form": ["C 0.00 0.00 0.00", "Ti 0.00 -1.70 1.21", "Ti -1.47 0.85 1.21", "Ti -1.47 -0.85 -1.21", "Ti 1.47 0.85 1.21", "Ti 1.47 -0.85 -1.21", "Ti 0.00 1.70 -1.21", "Ti -2.96 -1.71 1.20", "Ti 0.00 -3.42 -1.20", "Ti 0.00 3.42 1.20", "Ti 2.96 1.71 -1.20", "Ti -2.96 1.71 -1.20", "Ti 2.96 -1.71 1.20", "Ti -1.48 0.85 -3.49", "Ti 1.48 -0.85 3.49", "Ti -1.48 -0.86 3.49", "Ti 0.00 -1.71 -3.49", "Ti 0.00 1.71 3.49", "Ti 1.48 0.86 -3.49"], "highest_saddle": ["C 0.00 0.00 0.00", "Ti -0.34 -1.14 -1.62", "Ti -0.34 1.14 1.62", "Ti 1.12 1.53 -1.04", "Ti 1.13 -1.53 1.04", "Ti -1.62 -1.35 0.92", "Ti -1.62 1.35 -0.91", "Ti 2.67 -0.91 -1.20", "Ti 2.67 0.91 1.20", "Ti -0.29 0.89 -3.52", "Ti -0.29 -0.89 3.52", "Ti -3.34 -0.91 -1.20", "Ti -3.33 0.91 1.20", "Ti 1.19 -3.45 -1.19", "Ti 1.19 3.46 1.20", "Ti -1.88 -3.44 -1.18", "Ti -1.88 3.44 1.18", "Ti 1.31 -1.80 -3.59", "Ti 1.31 1.80 3.60", "Ti -0.32 -4.14 1.14", "Ti -0.33 4.14 -1.14", "Ti 2.59 0.80 -3.48", "Ti 2.59 -0.80 3.48", "Ti -1.95 -1.79 -3.61", "Ti -1.95 1.80 3.61"]}, "warnings_in_any_run_including_those_set_aside": {"cutoff_below_recommended": "The cutoff of 420 eV is below the recommended 500 eV.", "neb_end_point": "The last end point is roughly 0.002 eV above its minimum, with a residual force of 0.0236 eV/Å, so the barrier from this end point is underestimated."}, "run_times": ["a stretch of the search, which is many r²SCAN relaxations and elastic bands, in our DFT code, 3 runs (97 atoms): 5,847 to 6,864 s each on 16 vCPUs (AMD EPYC).", "r²SCAN single point, at the higher cutoff and on the finer mesh, in our DFT code, 3 runs (97 atoms): 244 to 318 s each on 16 vCPUs (AMD EPYC)."]}